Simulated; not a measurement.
{"material": "amorphous SiO₂/largely crystalline HfO₂ with an oxide layer of Be, at 3.6×10¹⁴ cations/cm²", "family": "thinner and thicker dipole layers between amorphous silica and largely crystalline hafnia", "design": {"dopant": "Be", "codopant": null, "share": 50, "cations": 4}, "added_cations_1e14_per_cm2": {"Be": 3.63}, "method": "Learned potentials made this structure. NEP89 quenched the two films, and PET-MAD relaxed them, and then, with every mass set to 25 u, melted the middle of the stack at 5000 K, held it at 3200 K for 4.5 ps, cooled it to 1400 K in 9 ps and then to 100 K, and relaxed it. r²SCAN at 500 eV (PAW, Γ point, dipole correction) then relaxed it for up to 12 steps, towards 0.12 eV/Å. Atoms tagged 0 stayed where the potentials put them, and those tagged 2 moved as one body. The undoped stacks' and crystalline oxides' values were calculated beforehand in the DFT code, with the same PAW files. A threshold shift is the vacuum step of a blank, which is the same stack with a layer of HfO₂, less this stack's. The blank's layer has as many cations as this one. What HSE06 adds to the blank is taken from a blank with eight. No cell was tested for whether bonds still join the silica to the hafnia.", "check_against_measurements": "At this dose the method failed its check. With La, Al and Y, mean shifts from the blank were 0.165 V off, where predicting no shift gives 0.166, though the three came out in the measured order. From the stack with no layer, which wasn't the check's zero, they were 0.05 V off. The measured values were interpolated or scaled from other doses, and the other elements and quantities are unchecked at this one. No measured shift was compared for Be.", "limits": "There is no silicon channel, gate metal or fixed charge, and the layer was put at the interface by hand. The potentials have no explicit long-range electrostatics. PET-MAD's energies favour large dipoles more than r²SCAN's do, so it probably exaggerates differences between layers. The slab's free faces can set its gap. The melt's height is fixed by an assumed volume for each oxide, which the added thickness mostly repeats.", "note": "This is one small glass. Its step scatters from glass to glass by 0.6 to 1.2 V, depending on the layer, so only the mean of many is a prediction. A state's shares are as the DFT code divides it among the atoms, and another division would give other shares.", "zero_of_the_shifts": "The blank only adds HfO₂ to HfO₂, which should shift nothing, yet its vacuum step lies 0.21 ± 0.05 V from that of the stack with no layer, for an unknown cause. So the zero of these shifts is unsure by about that much, and those from the blank were mostly more negative than the measured ones.", "threshold_shift_of_all_cells_V": {"mean": 0.007, "standard_error": 0.064, "cells": 128, "mean_from_the_stack_with_no_layer": 0.22}, "r2SCAN": {"vacuum_step_hafnia_less_silica_eV": -2.802, "slab_gap_eV": 3.776, "highest_filled_state_shares": {"Si": 0.02, "O": 0.95, "Hf": 0.01, "Be": 0.01}, "lowest_empty_state_shares": {"Si": 0.0, "O": 0.4, "Hf": 0.6, "Be": 0.0}, "threshold_shift_V": 1.57, "largest_force_left_eV_per_angstrom": 0.065, "dopants": {"Be": {"effective_coordination_number": 2.66, "oxygen_bond_angstrom": 1.524, "share_of_its_oxygens_on_Si": 0.5, "share_of_its_oxygens_on_Hf": 0.6}}, "Si_O_Si_bridges": 42, "oxygens_on_one_Si": 12, "O_O_bonds": 0}, "structure_from_the_learned_potentials": {"cell_angstrom": [10.5, 10.5, 27.0], "elements": "Si Si O O Si O Si O Si Si O O O O O O Si O O Si O O Si O O O O O Si O O O O Si O O Si Si O O Si O Si Si O O Si Si O O O O O O Si O O O O O O O Si O O Si O Si Si O O Si O O O Hf Hf O Hf Hf O Hf Hf O O O O O O Hf O O O O O O O O O Hf Hf O O O Hf Hf O O O Hf O O O O Hf O Hf O O Hf Hf O Hf Hf Hf Hf O O O O O Hf O Hf O O O O O Hf O O O Hf O O O Be Be Be Be O", "tags": "10101111000111100010000110110000000110011110001110101001110001100001000111221222111212212211122122212112111212222121112212112121112222112121112211111111", "positions_angstrom": [[1.36, 2.322, 12.087], [3.743, 7.962, 6.121], [2.11, 4.206, 14.761], [6.683, 7.696, 8.016], [1.044, 4.713, 13.603], [1.239, 7.76, 9.477], [5.528, 7.078, 11.921], [2.702, 5.603, 9.152], [7.82, 4.75, 7.174], [2.595, 2.684, 7.451], [5.491, 1.182, 6.288], [4.331, 0.043, 12.866], [5.325, 3.222, 12.539], [6.113, 8.478, 12.555], [9.645, 7.751, 13.308], [7.615, 5.301, 8.693], [2.109, 6.927, 8.431], [10.08, 1.79, 8.287], [6.194, 6.749, 10.461], [6.416, 6.373, 8.901], [4.412, 10.348, 8.25], [3.906, 3.559, 7.77], [4.159, 0.345, 6.713], [5.604, 7.469, 16.093], [7.889, 9.669, 14.795], [9.396, 4.462, 7.011], [4.336, 1.631, 10.475], [5.666, 10.012, 10.545], [6.806, 7.455, 6.404], [1.114, 6.364, 7.299], [6.284, 1.548, 8.784], [2.072, 2.208, 8.887], [2.573, 7.153, 5.269], [4.028, 4.717, 8.891], [5.128, 5.672, 8.238], [0.475, 1.838, 10.826], [10.459, 8.753, 9.342], [6.64, 1.864, 7.219], [7.368, 5.939, 6.149], [2.721, 3.131, 11.775], [3.035, 0.425, 13.777], [0.416, 3.376, 12.918], [8.197, 0.287, 13.652], [9.496, 8.738, 6.476], [3.752, 9.564, 5.821], [1.523, 3.654, 6.777], [5.716, 10.005, 12.174], [0.736, 1.346, 9.32], [4.583, 4.206, 10.29], [0.493, 5.216, 5.081], [1.611, 5.787, 12.561], [6.892, 3.44, 6.941], [1.792, 1.009, 12.915], [9.544, 8.254, 8.038], [1.056, 6.641, 5.707], [9.548, 8.669, 10.679], [9.458, 10.306, 12.76], [0.685, 10.224, 9.213], [3.296, 7.754, 7.686], [2.926, 1.389, 6.56], [8.011, 1.134, 6.821], [8.469, 1.728, 14.331], [4.288, 3.015, 11.342], [10.473, 7.84, 5.524], [5.292, 7.533, 5.789], [9.605, 1.288, 6.793], [10.063, 10.273, 6.411], [5.154, 0.63, 9.503], [0.107, 3.94, 6.073], [7.954, 8.522, 5.934], [10.096, 2.412, 5.685], [10.049, 8.88, 12.241], [3.412, 1.984, 17.62], [7.91, 4.513, 17.052], [1.889, 3.939, 20.102], [8.609, 0.438, 21.484], [4.493, 3.855, 17.757], [4.607, 7.443, 19.908], [3.362, 0.44, 21.493], [6.023, 2.189, 20.383], [3.943, 7.415, 11.776], [1.879, 8.823, 16.152], [1.931, 2.418, 16.244], [9.86, 3.942, 19.897], [0.578, 2.162, 18.299], [9.858, 0.44, 19.901], [4.658, 2.193, 21.86], [5.792, 9.089, 18.277], [4.608, 0.443, 19.906], [0.776, 5.69, 20.383], [6.897, 0.462, 12.7], [0.09, 7.689, 15.985], [8.605, 9.438, 17.647], [9.857, 7.441, 19.898], [1.888, 7.442, 20.103], [6.281, 0.487, 16.593], [9.906, 2.192, 21.858], [7.466, 9.191, 21.907], [7.466, 5.686, 21.912], [7.053, 8.996, 16.395], [6.023, 9.19, 20.385], [3.226, 1.466, 14.999], [5.215, 4.311, 16.029], [2.215, 2.19, 21.919], [9.627, 7.593, 17.759], [10.076, 0.432, 17.746], [0.089, 5.704, 17.997], [2.216, 9.19, 21.918], [0.606, 9.102, 18.201], [3.36, 7.44, 21.495], [7.138, 0.44, 20.092], [4.608, 3.947, 19.908], [1.888, 0.44, 20.105], [3.508, 9.448, 17.183], [0.775, 2.189, 20.387], [5.915, 2.27, 18.255], [6.732, 5.527, 15.871], [5.433, 5.721, 18.235], [9.907, 9.186, 21.858], [8.612, 7.436, 21.484], [9.542, 3.718, 17.772], [7.465, 2.187, 21.906], [4.666, 0.446, 17.788], [4.469, 7.5, 17.763], [0.774, 9.189, 20.386], [2.388, 7.568, 12.924], [7.138, 3.94, 20.093], [2.259, 7.089, 14.913], [7.248, 4.326, 14.247], [1.164, 8.849, 12.123], [7.135, 7.438, 20.1], [3.36, 3.94, 21.494], [9.907, 5.687, 21.855], [8.611, 3.937, 21.482], [2.571, 7.078, 17.324], [0.219, 3.606, 16.25], [4.658, 5.69, 21.869], [0.964, 0.434, 16.286], [2.215, 5.69, 21.914], [1.457, 5.614, 16.229], [8.562, 1.844, 17.534], [2.616, 4.289, 17.252], [4.66, 9.192, 21.864], [6.021, 5.687, 20.391], [10.486, 5.559, 14.584], [2.587, 9.457, 14.363], [5.775, 5.923, 13.006], [7.059, 1.626, 17.34], [8.004, 3.073, 14.24], [6.004, 4.433, 13.149], [10.086, 7.057, 14.527], [8.043, 7.138, 16.611]]}, "structure_after_r2SCAN": {"cell_angstrom": [10.5, 10.5, 27.0], "elements": "Si Si O O Si O Si O Si Si O O O O O O Si O O Si O O Si O O O O O Si O O O O Si O O Si Si O O Si O Si Si O O Si Si O O O O O O Si O O O O O O O Si O O Si O Si Si O O Si O O O Hf Hf O Hf Hf O Hf Hf O O O O O O Hf O O O O O O O O O Hf Hf O O O Hf Hf O O O Hf O O O O Hf O Hf O O Hf Hf O Hf Hf Hf Hf O O O O O Hf O Hf O O O O O Hf O O O Hf O O O Be Be Be Be O", "tags": "10101111000111100010000110110000000110011110001110101001110001100001000111221222111212212211122122212112111212222121112212112121112222112121112211111111", "positions_angstrom": [[1.411, 2.081, 12.071], [3.743, 7.962, 6.121], [2.157, 3.937, 14.668], [6.683, 7.696, 8.016], [1.067, 4.428, 13.528], [1.251, 7.748, 9.483], [5.684, 6.909, 11.982], [2.711, 5.612, 9.16], [7.82, 4.75, 7.174], [2.595, 2.684, 7.451], [5.491, 1.182, 6.288], [4.452, -0.126, 12.838], [5.393, 3.11, 12.443], [6.215, 8.354, 12.532], [9.665, 7.455, 13.207], [7.615, 5.301, 8.693], [2.109, 6.927, 8.431], [10.08, 1.79, 8.287], [6.272, 6.654, 10.488], [6.416, 6.373, 8.901], [4.412, 10.348, 8.25], [3.906, 3.559, 7.77], [4.159, 0.345, 6.713], [5.625, 7.106, 15.95], [7.966, 9.374, 14.735], [9.396, 4.462, 7.011], [4.321, 1.537, 10.459], [5.766, 9.966, 10.511], [6.806, 7.455, 6.404], [1.114, 6.364, 7.299], [6.284, 1.548, 8.784], [2.072, 2.208, 8.887], [2.573, 7.153, 5.269], [4.028, 4.717, 8.891], [5.128, 5.672, 8.238], [0.502, 1.687, 10.811], [10.47, 8.726, 9.32], [6.64, 1.864, 7.219], [7.368, 5.939, 6.149], [2.743, 2.962, 11.832], [3.105, 0.141, 13.696], [0.417, 3.063, 12.937], [8.32, 0.034, 13.651], [9.496, 8.738, 6.476], [3.752, 9.564, 5.821], [1.523, 3.654, 6.777], [5.838, 9.879, 12.132], [0.752, 1.303, 9.278], [4.525, 4.153, 10.293], [0.493, 5.216, 5.081], [1.598, 5.498, 12.463], [6.892, 3.44, 6.941], [1.881, 0.735, 12.82], [9.544, 8.254, 8.038], [1.056, 6.641, 5.707], [9.562, 8.584, 10.654], [9.603, 10.057, 12.806], [0.698, 10.184, 9.15], [3.296, 7.754, 7.686], [2.926, 1.389, 6.56], [8.011, 1.134, 6.821], [8.652, 1.427, 14.393], [4.288, 2.923, 11.31], [10.473, 7.84, 5.524], [5.292, 7.533, 5.789], [9.605, 1.288, 6.793], [10.063, 10.273, 6.411], [5.189, 0.585, 9.492], [0.107, 3.94, 6.073], [7.954, 8.522, 5.934], [10.096, 2.412, 5.685], [10.108, 8.633, 12.202], [3.426, 1.63, 17.546], [7.963, 4.186, 16.814], [1.868, 3.555, 19.956], [8.587, 0.054, 21.338], [4.565, 3.509, 17.586], [4.586, 7.059, 19.762], [3.34, 0.056, 21.347], [6.001, 1.805, 20.237], [4.081, 7.095, 11.895], [1.897, 8.511, 16.02], [1.942, 2.067, 16.182], [9.838, 3.558, 19.751], [0.584, 1.774, 18.152], [9.837, 0.056, 19.755], [4.636, 1.809, 21.714], [5.804, 8.715, 18.135], [4.586, 0.059, 19.759], [0.754, 5.306, 20.237], [7.041, 0.297, 12.69], [0.111, 7.389, 15.872], [8.594, 9.049, 17.545], [9.835, 7.057, 19.752], [1.867, 7.058, 19.957], [6.284, 0.117, 16.453], [9.885, 1.808, 21.711], [7.445, 8.807, 21.761], [7.444, 5.302, 21.766], [7.063, 8.637, 16.264], [6.001, 8.806, 20.239], [3.258, 1.138, 14.963], [5.3, 4.012, 15.867], [2.194, 1.806, 21.773], [9.633, 7.225, 17.607], [10.06, 0.056, 17.601], [0.105, 5.338, 17.875], [2.195, 8.806, 21.772], [0.598, 8.738, 18.08], [3.339, 7.056, 21.349], [7.116, 0.056, 19.946], [4.586, 3.563, 19.762], [1.866, 0.056, 19.959], [3.524, 9.076, 17.069], [0.754, 1.805, 20.241], [5.939, 1.905, 18.102], [6.806, 5.22, 15.577], [5.433, 5.35, 18.136], [9.886, 8.802, 21.712], [8.59, 7.052, 21.338], [9.528, 3.357, 17.607], [7.443, 1.803, 21.76], [4.661, 0.086, 17.638], [4.495, 7.124, 17.617], [0.753, 8.805, 20.24], [2.416, 7.254, 12.851], [7.117, 3.556, 19.947], [2.275, 6.785, 14.819], [7.455, 3.997, 14.04], [1.216, 8.569, 12.081], [7.113, 7.054, 19.954], [3.339, 3.556, 21.348], [9.885, 5.303, 21.708], [8.589, 3.553, 21.336], [2.592, 6.721, 17.221], [0.239, 3.241, 16.119], [4.636, 5.306, 21.723], [0.969, 0.053, 16.162], [2.193, 5.306, 21.768], [1.504, 5.282, 16.143], [8.557, 1.479, 17.412], [2.675, 3.93, 17.127], [4.638, 8.808, 21.718], [5.999, 5.303, 20.245], [10.511, 5.26, 14.516], [2.68, 9.155, 14.257], [6.085, 5.766, 13.071], [7.062, 1.268, 17.172], [8.277, 2.79, 14.149], [6.235, 4.222, 12.992], [10.097, 6.755, 14.434], [8.086, 6.787, 16.398]]}, "run_times": ["melt and quench of 2 cells with the learned potential PET-MAD, 64 runs (152 atoms): 2,042 to 4,110 s each on 4 vCPUs (AMD EPYC, Intel Xeon).", "r²SCAN relaxation, 128 runs (152 atoms): 95 to 919 s each on 16 vCPUs (AMD EPYC, Intel Xeon).", "HSE06 single point, 4 runs (152 atoms): 384 to 696 s each on 16 vCPUs (AMD EPYC, Intel Xeon)."]}